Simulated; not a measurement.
{"formula": "Y2RhSi3", "space_group": "P6_3/mmc", "property": "orbital make-up of the electronic states", "method": {"name": "r²SCAN, with Löwdin's projections of the states", "program": "our DFT code", "known_error": "In our tests on 61 crystals, our DFT code and VASP agreed within 0.05 eV on a centre and 1 point on a share nine times in ten, but another choice of orbitals often changes a share by 10 to 60% of itself, and typically moves a centre by 0.1 eV, or by 0.3 for an early metal's d and 0.7 for a metal's p."}, "notes": ["Our DFT code projects the states on free atoms' orbitals, made orthogonal by Löwdin's method, and our own script averages over energy, so counts and shares are approximate.", "A shell's centre is the mean energy of the middle 80% of its filled states, over all its element's atoms, and its marks are the means around their 10% and 90% points. Its count includes its share of the bonds, so a formally empty shell has one too.", "Energies are from the Fermi level, and states are counted down to −12 eV, or −17 for Y 4d and Si 3p. A shell may have gaps between its marks, so its centre is a mean and needn't be a level. Weight in a distant band can pull a mark far out, and the centre too.", "Densities of states are of both spins, and are converged to about 5%, except beside narrow peaks and in dips. Those at the Fermi level are averaged over about 0.1 eV, so beside a steep edge they take in its tail.", "The rest of the states lies in shells that aren't named, such as most elements' outer s, or in no orbital, as between the atoms. Most metals' empty p shells aren't projected on, so their neighbours' counts and shares take in part of that weight.", "The d shell of Y is wide enough to take in part of the neighbours' states, so its weight in the filled states and at the Fermi level can be too high."], "values": {"filled_shells": {"Y 4d": {"electrons_per_atom": 2.1, "centre_eV": -2.68, "lower_mark_eV": -7.7, "upper_mark_eV": -0.5}, "Rh 4d": {"electrons_per_atom": 8.5, "centre_eV": -2.78, "lower_mark_eV": -4.6, "upper_mark_eV": -1.2}, "Si 3p": {"electrons_per_atom": 2.9, "centre_eV": -3.5, "lower_mark_eV": -7.3, "upper_mark_eV": -1.0}}, "states_at_the_fermi_level_per_eV_per_atom": 0.27, "mean_states_per_eV_per_atom_in_ranges_from_the_fermi_level": {"−1.5 to 0 eV": 0.51, "−0.3 to 0 eV": 0.3, "0 to 0.3 eV": 0.25, "0 to 1.5 eV": 0.32}, "shares_at_the_fermi_level_percent": {"Y 4d": 44, "Si 3p": 28, "Rh 4d": 18, "the rest": 10}, "states_at_the_fermi_level_per_eV_per_atom_of_its_element": {"Y 4d": 0.35, "Rh 4d": 0.28, "Si 3p": 0.15}}, "structure": {"cell": {"a": 8.139, "c": 7.965}, "sites": [["Y", "2b", 0, 0, 0.25], ["Y", "6h", 0.4927, 0.9854, 0.25], ["Rh", "4f", "1/3", "2/3", 0.5282], ["Si", "12k", 0.1672, 0.3344, 0.5001]], "relaxed_in": "r²SCAN", "starting_structure": "a calculated one from the Materials Project"}, "ground_state": {"method": "r²SCAN", "program": "our DFT code", "energy_above_hull_meV_per_atom": 0, "magnetic_order": "none"}, "notes_on_the_results": {"notes": ["Within 1.5 eV of the Fermi level the density of states, per eV and atom and averaged over about 0.1 eV, is highest (0.81) at −1.15 eV. It stays above half of that from −2.43 to −0.78 eV, which reaches beyond those 1.5 eV. Within 1.5 eV of the Fermi level it is lowest (0.24) at +0.25 eV."]}, "run_times": {"this_property": ["Our DFT code, r²SCAN single point with density of states (24 atoms, 5×5×5 k-mesh, 900-point k-mesh for the density of states): 32 s on 16 vCPUs (AMD EPYC)."]}}